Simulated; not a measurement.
{"material": "amorphous Ge₃₉Te₄₀Se₂₁", "family": "selector and phase-change alloys", "design": {"base": "Ge", "second": "Te", "second_percent": 40, "third": "Se", "third_percent": 21, "fourth": null, "fourth_percent": 0}, "nominal_atomic_percent": {"Ge": 39.0, "Se": 21.0, "Te": 40.0}, "method": "One cell of this glass, which learned potentials quenched from the melt and DFT then relaxed. One cell's values scatter about the glass's. The melts were cooled under a load, which was chosen to bring six trial glasses near their measured densities. So fast a quench leaves more disorder than a real glass has, and the composition may really crystallise or unmix. VASP then calculated the cells in r²SCAN+rVV10 at one k-point, without spin. A cell counts as relaxed if no force is over 0.15 eV/Å. A learned potential proposes how the ions follow a strain or a field, and directions in which it slides are pinned. That can leave one cell's modulus a fifth too high. The moduli are Voigt's averages, an upper bound. Neighbours are counted within 0.4 Å of the sum of their covalent radii but not across four-membered rings, and their means are over the atoms. The mean bond length averages each kind of bond's median. The formation energy is from the elements' crystals and molecules, whose runs had their own cutoff and k-meshes, with no correction. The electrons' responses are plain r²SCAN's. The spectrum is of independent electrons on a finer mesh, with the empty bands raised by HSE06's shift. Tauc's line is fitted where α is 100,000 to 400,000 per cm. The index is at 1550 nm, from that spectrum alone. The index leaves out the defects' absorption, below the Tauc gap or under 0.25 eV in r²SCAN. A nearly gapless cell's index can be a fifth from the others'.", "check_against_measurements": {"summary": "Against measurements on chalcogenide films and glasses, this method's mean error, and its root-mean-square error in a change, were: density 3% low and 4% (32 cases, and 1 with no value); Young's modulus 14% low and 20% (32 cases); index 7% high and 11% (18 cases); dielectric constant κ 4% high and 24% (8 cases, and 2 with no value); Tauc gap 22% low and 29% (27 cases). Over amorphous materials of all sorts, they were 1% high and 2% for 50 bond lengths, and 1% high and 13% for 53 coordination numbers. Between like materials the Tauc gap did no better than predicting no change. There were too few cases to judge dielectric constant κ. No formation energy or thermal conductivity was compared.", "properties": {"density": {"bar": "met", "least_change_taken_as_resolved": "10%"}, "Young's modulus": {"bar": "missed, with an error in a change of 20%, against a bar of 13% and 44% for predicting no change", "least_change_taken_as_resolved": "22%"}, "refractive index": {"bar": "missed, with an error in a change of 11%, against a bar of 3.5% and 22% for predicting no change", "least_change_taken_as_resolved": "13%"}, "mean bond length": {"bar": "missed, with an error in a change of 2.7% among films, against a bar of 2% and 22% for predicting no change", "least_change_taken_as_resolved": "4%"}, "mean coordination number": {"bar": "missed, with an error in a change of 13% (15% among films), against a bar of 10% and 69% for predicting no change", "least_change_taken_as_resolved": "17%"}}, "failed": {"Tauc gap, between like materials": "an error in a change of 29%, against a bar of 9% and 24% for predicting no change"}}, "atoms_in_the_cell": {"Ge": 39, "Se": 21, "Te": 40}, "density_g_per_cm3": 5.118, "youngs_modulus_gpa": 23.98, "mean_coordination": 2.76, "mean_bond_length_angstrom": 2.574, "formation_energy_ev_per_atom": -0.035, "static_dielectric_constant": 21.062, "refractive_index": 4.02, "tauc_gap_ev": 0.425, "bulk_modulus_gpa": 17.749, "shear_modulus_gpa": 9.405, "electronic_dielectric_constant": 12.351, "hse06_gap_between_levels_at_gamma_ev": 0.978, "failures": [], "structure_from_the_learned_potential": {"cubic_cell_side_angstrom": 14.584, "positions_angstrom": {"Ge": [[11.668, 7.276, 3.315], [3.026, 3.38, 10.774], [11.571, 1.885, 5.006], [0.764, 8.987, 14.447], [7.289, 0.203, 5.725], [2.689, 10.785, 2.842], [8.499, 10.734, 11.924], [3.616, 10.772, 14.317], [4.275, 3.46, 2.024], [3.133, 6.425, 3.777], [6.337, 13.397, 13.205], [4.395, 11.87, 10.429], [9.303, 10.25, 14.216], [2.112, 9.046, 6.661], [5.857, 3.406, 8.094], [12.058, 7.783, 14.18], [4.965, 12.117, 6.312], [8.328, 3.605, 5.623], [12.862, 1.129, 11.784], [11.025, 5.693, 7.195], [9.897, 13.838, 13.768], [0.208, 4.425, 7.867], [7.104, 4.814, 14.326], [5.245, 9.348, 8.585], [10.226, 2.891, 13.048], [0.572, 2.617, 3.842], [12.43, 1.428, 1.231], [3.03, 2.085, 5.25], [2.476, 6.762, 9.456], [3.032, 14.352, 12.466], [3.09, 4.747, 5.722], [0.297, 12.644, 9.418], [13.727, 13.923, 3.869], [5.966, 4.919, 3.073], [8.525, 7.908, 8.901], [1.516, 11.496, 6.172], [8.403, 8.254, 0.786], [10.393, 9.603, 6.244], [11.507, 11.704, 9.391]], "Se": [[2.047, 13.149, 7.872], [4.821, 10.646, 1.911], [0.661, 5.027, 5.607], [6.332, 7.561, 9.696], [5.179, 7.125, 2.652], [3.925, 5.81, 7.762], [2.922, 12.555, 4.459], [10.546, 11.813, 7.068], [9.507, 5.744, 9.04], [10.47, 1.604, 11.086], [9.987, 5.256, 5.08], [6.299, 4.89, 5.429], [4.285, 1.467, 3.233], [11.67, 10.161, 14.206], [0.14, 6.477, 9.05], [4.876, 14.266, 10.924], [8.261, 8.629, 6.665], [6.337, 11.451, 8.861], [8.148, 1.767, 4.124], [8.023, 4.541, 1.971], [8.749, 4.705, 12.593]], "Te": [[5.058, 3.217, 14.131], [5.086, 0.95, 7.0], [4.77, 9.303, 6.014], [2.024, 4.799, 1.973], [1.784, 2.48, 8.603], [1.838, 2.04, 12.694], [13.097, 6.816, 12.022], [14.414, 9.277, 11.95], [13.848, 7.43, 1.441], [6.571, 7.336, 13.813], [1.25, 12.484, 11.897], [12.339, 7.966, 6.952], [9.119, 0.039, 7.574], [13.864, 11.49, 4.799], [12.462, 13.725, 13.72], [5.6, 2.977, 10.69], [7.036, 12.5, 4.618], [9.053, 1.439, 0.274], [13.863, 10.332, 8.765], [0.963, 11.395, 0.917], [5.858, 10.696, 12.531], [8.509, 12.364, 0.878], [10.078, 9.163, 10.545], [1.571, 8.588, 3.933], [10.452, 9.781, 3.546], [12.711, 3.59, 3.164], [12.587, 3.609, 13.704], [14.033, 0.94, 5.88], [4.049, 13.802, 0.168], [11.241, 14.234, 3.321], [12.348, 3.58, 8.028], [9.042, 13.229, 11.336], [2.91, 9.37, 9.777], [12.865, 14.239, 9.257], [8.61, 2.722, 8.132], [10.318, 6.436, 0.971], [2.852, 5.764, 11.805], [7.766, 8.632, 3.297], [3.075, 7.996, 14.433], [0.503, 0.45, 1.923]]}}, "structure_relaxed_by_dft": {"cubic_cell_side_angstrom": 14.602, "positions_angstrom": {"Ge": [[11.713, 7.47, 3.604], [3.018, 3.464, 10.833], [11.719, 1.945, 5.113], [0.666, 9.042, 14.474], [7.247, 0.115, 5.776], [2.722, 10.726, 2.809], [8.481, 10.789, 11.785], [3.589, 10.851, 14.289], [4.286, 3.446, 2.057], [3.099, 6.374, 3.794], [6.445, 13.384, 13.207], [4.373, 11.976, 10.398], [9.178, 10.249, 14.089], [2.149, 8.94, 6.68], [5.594, 3.187, 8.046], [11.97, 7.849, 14.288], [4.997, 12.047, 6.32], [8.383, 3.596, 5.689], [12.978, 1.176, 11.779], [11.219, 5.776, 7.392], [9.995, 13.835, 13.778], [0.11, 4.39, 7.955], [7.141, 4.753, 14.391], [5.267, 9.361, 8.594], [10.296, 2.926, 13.062], [0.648, 2.681, 3.692], [12.394, 1.455, 1.253], [2.882, 2.079, 5.22], [2.399, 6.816, 9.461], [3.136, 14.428, 12.461], [2.985, 4.753, 5.792], [0.279, 12.617, 9.467], [13.871, 13.99, 3.83], [5.991, 4.895, 3.15], [8.609, 7.779, 8.922], [1.454, 11.37, 6.179], [8.301, 8.243, 0.644], [10.577, 9.716, 6.215], [11.536, 11.667, 9.475]], "Se": [[1.975, 13.068, 7.845], [4.843, 10.644, 1.86], [0.571, 5.072, 5.708], [6.375, 7.605, 9.702], [5.13, 7.059, 2.686], [3.867, 5.831, 7.844], [2.937, 12.408, 4.501], [10.615, 11.874, 7.129], [9.376, 5.561, 9.088], [10.582, 1.642, 11.099], [10.176, 5.023, 5.198], [6.425, 5.001, 5.476], [4.143, 1.419, 3.214], [11.545, 10.218, 14.265], [0.063, 6.489, 9.084], [4.951, 14.34, 10.873], [8.563, 8.47, 6.651], [6.324, 11.493, 8.835], [8.115, 1.735, 4.223], [8.052, 4.546, 2.027], [8.719, 4.659, 12.6]], "Te": [[5.111, 3.165, 14.172], [4.977, 0.674, 6.964], [4.839, 9.218, 6.011], [1.996, 4.785, 1.915], [1.78, 2.509, 8.698], [1.903, 2.086, 12.785], [13.091, 6.917, 12.129], [14.319, 9.417, 11.975], [13.759, 7.537, 1.567], [6.41, 7.199, 13.817], [1.3, 12.587, 11.944], [12.841, 8.426, 6.059], [8.966, 0.064, 7.724], [13.864, 11.489, 4.696], [12.579, 13.774, 13.757], [5.59, 3.131, 10.725], [7.074, 12.436, 4.622], [9.158, 1.431, 0.283], [13.884, 10.275, 8.815], [0.996, 11.456, 0.932], [5.85, 10.712, 12.465], [8.432, 12.393, 0.786], [10.104, 9.037, 10.625], [1.589, 8.57, 3.938], [10.351, 9.916, 3.515], [12.794, 3.639, 3.205], [12.692, 3.627, 13.675], [14.182, 0.939, 5.906], [4.166, 13.765, 0.147], [11.34, 14.284, 3.337], [12.361, 3.386, 8.123], [9.139, 13.302, 11.307], [2.872, 9.424, 9.74], [12.838, 14.188, 9.278], [8.399, 2.732, 8.222], [10.216, 6.51, 0.986], [2.812, 5.864, 11.843], [7.762, 8.806, 3.165], [2.991, 8.055, 14.463], [0.481, 0.636, 1.755]]}}, "run_times": ["melt and quench on a learned NEP in LAMMPS, and an anneal on PET-MAD-S 1.6, 6 runs (100 atoms): 1,158 to 1,199 s each on 4 vCPUs (AMD EPYC).", "r²SCAN+rVV10 relaxation in VASP, 6 runs (100 atoms): 537 to 1,486 s each on 16 vCPUs (AMD EPYC, Intel Xeon).", "r²SCAN response to a field in VASP, 3 runs (100 atoms): 1,181 to 4,042 s each on 16 vCPUs (AMD EPYC, Intel Xeon).", "r²SCAN+rVV10 force constants in VASP, 3 runs (100 atoms): 435 to 777 s each on 16 vCPUs (AMD EPYC, Intel Xeon).", "r²SCAN+rVV10 elastic constants in VASP, 6 runs (100 atoms): 809 to 1,899 s each on 16 vCPUs (AMD EPYC, Intel Xeon).", "HSE06 levels in VASP, 4 runs (100 atoms): 190 to 321 s each on 16 vCPUs (AMD EPYC).", "r²SCAN optical spectrum in VASP, 4 runs (100 atoms): 359 to 919 s each on 16 vCPUs (AMD EPYC, Intel Xeon).", "r²SCAN response to a field in VASP, with no result: 150 s on 16 vCPUs (AMD EPYC)."]}